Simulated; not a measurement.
{"formula": "PbBr2", "space_group": "Pnma", "property": "Bader charges", "method": {"name": "r²SCAN+rVV10, with Bader's analysis of the density", "program": "our DFT code", "known_error": "In our tests on over 100 crystals, our DFT code's and VASP's mean charges of an element differed by 0.01 e in the median, and by about 0.3 e at most, in perchlorates, where our DFT code's match a calculation with all the electrons."}, "notes": ["A Bader charge is not an oxidation state: in a salt it's usually smaller, and in an alloy it also counts how the atoms share the space.", "Our own script averages the atoms' charges, and gives any maximum of the density on a bond between two like atoms of a non-metal or metalloid to those atoms.", "The values leave out spin–orbit coupling.", "The remaining notes are on the crystal's structure and ground state.", "Without spin–orbit coupling, the gap in r²SCAN+rVV10 of a halide of Tl or Pb is typically about 10% too narrow.", "With spin–orbit coupling a gap in r²SCAN+rVV10 is usually too narrow, so it needn't be nearer the real one than the gap without."], "values": {"mean_charges_e": {"Pb": 1.24, "Br": -0.62}, "mean_basin_volumes_Å3": {"Pb": 24.8, "Br": 32.9}}, "structure": {"cell": {"a": 8.004, "b": 4.725, "c": 9.58}, "sites": [["Pb", "4c", 0.2344, 0.25, 0.0895], ["Br", "4c", 0.0172, 0.25, 0.8384], ["Br", "4c", 0.1419, 0.25, 0.4206]], "relaxed_in": "r²SCAN+rVV10", "starting_structure": "a measured one from the Crystallography Open Database"}, "ground_state": {"method": "r²SCAN+rVV10", "program": "our DFT code", "energy_above_hull_meV_per_atom": 0, "magnetic_order": "none"}, "run_times": {"this_property": ["Our DFT code, r²SCAN+rVV10 single point with Bader charges (12 atoms, 108 k-points): 31 s on 4 vCPUs (AMD EPYC)."]}}